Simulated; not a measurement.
{"formula": "K5NaCe2(SO4)6", "space_group": "C2/m", "property": "electronic permittivity and Born charges", "method": {"name": "HSE06 perturbation theory, with the ions held, on the structure from r²SCAN+U (U = 1 eV on Ce), in its magnetic order and averaged over that order's domains", "program": "dft", "known_error": "In our tests of HSE06 on 15 magnetic insulators, beside four in which it gave no value or didn't finish, the electronic permittivity was typically 6% from the measured one, and no crystal's mean error was much over 10%, except in two compounds of Eu, whose values were 20 and 51% too high."}, "notes": ["The indices and the reflectance, at normal incidence, hold well below the gap and above the vibrations, and the polarisability is by Clausius and Mossotti's relation. A single permittivity is a mean over directions, and the single index and the reflectance follow from the mean electronic permittivity. The principal indices are listed lowest first, and the birefringence is their spread.", "Tensors have x along a and y in the plane of a and b, and a Born tensor is that of the atom at its site's listed position, with a row for each direction of the field. An element's sites are numbered in the structure's order.", "The structure's stability wasn't tested in HSE06.", "The remaining notes are on the crystal's structure and ground state.", "In our tests on UO₂, CeO₂ and CeF₃, the gap in r²SCAN+U was about 1 to 3 eV too narrow (against the measured gaps in Chen and Kaltsoyannis, J. Phys. Chem. C 126, 11426, 2022; Lukens et al., Chemical Science, 2023; and Itoh et al., Journal of Luminescence, 2009).", "r²SCAN+U can choose the wrong magnetic order, or give one to a crystal that really has none."], "caution": "The crystal's structure or ground state is in some doubt; see the notes after the results.", "values": {"electronic_permittivity": 2.44, "refractive_index": 1.56, "principal_refractive_indices": [1.532, 1.574, 1.575], "birefringence": 0.044, "reflectance_below_the_gap": 0.048, "electronic_polarisability_Å3_per_formula_unit": 42.0, "electronic_permittivity_tensor": [[2.45, 0, 0.05], [0, 2.48, 0], [0.05, 0, 2.37]], "born_charges_e": [{"site": "K1", "mean": 1.23, "tensor": [[1.24, 0, -0.22], [0, 1.41, 0], [-0.16, 0, 1.04]]}, {"site": "K2", "mean": 1.26, "tensor": [[1.23, -0.04, -0.05], [-0.08, 1.16, -0.15], [-0.05, -0.18, 1.4]]}, {"site": "Na", "mean": 1.21, "tensor": [[1.11, 0, 0.18], [0, 1.26, 0], [0.17, 0, 1.25]]}, {"site": "Ce", "mean": 3.93, "tensor": [[4.01, 0, 0.26], [0, 4.3, 0], [0.37, 0, 3.49]]}, {"site": "S1", "mean": 3.33, "tensor": [[2.71, 0, 0.16], [0, 3.78, 0], [0.26, 0, 3.52]]}, {"site": "S2", "mean": 3.44, "tensor": [[3.89, -0.33, 0.34], [-0.41, 3.58, 0.04], [0.16, 0.35, 2.84]]}, {"site": "O1", "mean": -1.37, "tensor": [[-1.14, 0, -0.47], [0, -1.1, 0], [-0.6, 0, -1.86]]}, {"site": "O2", "mean": -1.46, "tensor": [[-1.07, 0, 0.29], [0, -1.62, 0], [0.3, 0, -1.69]]}, {"site": "O3", "mean": -1.52, "tensor": [[-1.18, 0.44, 0.05], [0.56, -2.02, 0.39], [0.06, 0.3, -1.36]]}, {"site": "O4", "mean": -1.41, "tensor": [[-1.4, -0.38, -0.34], [-0.36, -1.61, -0.37], [-0.33, -0.47, -1.21]]}, {"site": "O5", "mean": -1.65, "tensor": [[-1.61, 0.97, 0.1], [0.87, -2.37, -0.29], [0.09, -0.32, -0.97]]}, {"site": "O6", "mean": -1.44, "tensor": [[-1.56, 0.13, -0.34], [0.13, -1.03, 0.29], [-0.26, 0.18, -1.73]]}, {"site": "O7", "mean": -1.51, "tensor": [[-2.2, -0.04, 0.14], [0.09, -1.05, 0.13], [0.16, 0.12, -1.27]]}]}, "structure": {"cell": {"a": 9.212, "b": 16.353, "c": 7.726, "beta": 110.73}, "sites": [["K", "2a", 0, 0, 0], ["K", "8j", 0.2235, 0.3441, 0.6189], ["Na", "2c", 0, 0, 0.5], ["Ce", "4g", 0, 0.3571, 0], ["S", "4i", 0.4032, 0, 0.6928], ["S", "8j", 0.1256, 0.1649, 0.8167], ["O", "4i", 0.2687, 0, 0.5214], ["O", "4i", 0.3569, 0, 0.8599], ["O", "8j", -0.0011, 0.4253, 0.7061], ["O", "8j", 0.0174, 0.1, 0.7208], ["O", "8j", 0.0357, 0.2412, 0.8095], ["O", "8j", 0.2143, 0.1407, 0.011], ["O", "8j", 0.2435, 0.1805, 0.7291]], "relaxed_in": "r²SCAN+U (U = 1 eV on Ce)", "starting_structure": "a measured one from the Crystallography Open Database"}, "ground_state": {"method": "r²SCAN+U", "program": "dft", "energy_above_hull_meV_per_atom": 0, "magnetic_order": "ferromagnetic", "kind_of_order_is_decided_in_this_method": false}, "notes_on_the_results": {"notes": ["The remaining notes are on the crystal's structure and ground state.", "The magnetic order is undecided, since the lowest states are too close to rank with confidence.", "An order of the f orbitals shifts atoms by up to 0.01 Å, which is averaged out in the structure that is given."]}, "run_times": {"this_property": ["HSE06 single point (38 atoms, 12 k-points, spin-polarised): 19 min on 16 vCPUs (AMD EPYC).", "HSE06 DFPT permittivity and Born charges with their ground state (38 atoms, 12 k-points, spin-polarised): 49 min on 32 vCPUs (AMD EPYC).", "Together these used 31 vCPU-hours."]}}